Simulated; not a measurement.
{"formula": "Ba2CaF6", "space_group": "Immm", "property": "point defect", "of": {"defect": "Y on Ba's site"}, "method": {"name": "HSE06 supercell at one k-point, with the atoms held where r²SCAN left them after a search in PBEsol, and corrected for its size", "program": "VASP 6.6.1, with our DFT code for the band gap and the permittivities, and pydefect 0.10.1 for the correction"}, "notes": ["Charges from +1 to −3 were calculated, in a supercell of 72 atoms whose images lie 10.3 Å apart. There, at one mean-value k-point, away from Γ, VASP relaxed 22 defect structures with PBEsol, and then, with r²SCAN, the best at each charge that the defect held. A relaxation stops, often at its first step in the second functional, once it is predicted to gain under 4 meV more in the first or 8 meV in the second, and that gain is counted. One that runs out of steps may have up to 50 meV left. The size correction (after Kumagai and Oba) uses a static permittivity of 7.6 to 11.1 by axis.", "This Y has its usual valence at a charge of +1, so at −2 the last electrons may be trapped on the host's atoms beside it. Only the nearest neighbours are listed, so longer bonds may be left out.", "The remaining notes are on the crystal's structure and ground state.", "The gap of a halide in r²SCAN is typically 25 to 35% too narrow, by our tests."], "caution": "Some of these results are doubtful; see the notes after them.", "structure": {"cell": {"a": 4.219, "b": 5.993, "c": 12.493}, "sites": [["Ba", "4i", 0, 0, 0.3368], ["Ca", "2a", 0, 0, 0], ["F", "4h", 0, 0.278, 0.5], ["F", "8l", 0, 0.2347, 0.1536]], "relaxed_in": "r²SCAN", "starting_structure": "a calculated one from the Alexandria database"}, "values": {"host_band_gap_eV": 8.66, "stable_charges": [1, 0, -1, -2], "transition_levels": [{"charges": "+1/0", "above_valence_band_eV": 8.01, "below_conduction_band_eV": 0.65}, {"charges": "0/-1", "above_valence_band_eV": 8.09, "below_conduction_band_eV": 0.57}, {"charges": "-1/-2", "above_valence_band_eV": 8.4, "below_conduction_band_eV": 0.26}]}, "ground_state": {"method": "r²SCAN", "program": "our DFT code", "energy_above_hull_meV_per_atom": 43, "magnetic_order": "none"}, "notes_on_the_results": {"notes": ["VASP then ran HSE06 on five of the defect's structures and on the perfect cell, with the atoms held. Those are the states that were stable in r²SCAN or might become so, and the hybrid hasn't tested any other charge. The valence-band top is the perfect cell's highest level, moved by r²SCAN's step from its k-point to the true top, and the gap of 8.7 eV is HSE06's by our DFT code.", "As the Fermi level rises through the gap, the defect's charge goes from +1 to 0, then −1, then −2. (+1/0) lies 8.01 eV above the valence-band top and 0.65 eV below the conduction-band bottom. (0/−1) lies 8.09 eV above the valence-band top and 0.57 eV below the conduction-band bottom. (−1/−2) lies 8.40 eV above the valence-band top and 0.26 eV below the conduction-band bottom.", "Counting from the valence-band top, the study from r²SCAN's energies, in the same gap, has (+1/0) at 7.83 eV; (0/−1) at 8.00 eV; (−1/−2) at 8.26 eV.", "At a charge of +1, it has 8 F at 2.26 to 2.44 Å, where Ba had 8 F at 2.63 to 2.69 Å. At a charge of 0, with one unpaired electron and 52% of the atoms' spin on one Y, it has 7 F at 2.20 to 2.40 Å, where Ba had 8 F at 2.63 to 2.69 Å (of which 1 F is now 4.61 Å away), and lies 0.3 Å off the site, and 4 F atoms have moved 1.5 to 1.7 Å off their sites. At a charge of −1, it has 6 F at 2.28 to 2.32 Å, where Ba had 8 F at 2.63 to 2.69 Å (of which 2 F are now 4.50 to 4.87 Å away), and 2 F atoms have moved 1.6 to 2.0 Å away from the defect's site. At a charge of −2, with one unpaired electron and 64% of the atoms' spin on four Ba, it has 6 F at 2.25 to 2.33 Å, where Ba had 8 F at 2.63 to 2.69 Å (of which 2 F are now 4.55 to 4.85 Å away), and 2 F atoms have moved 1.6 to 2.0 Å away from the defect's site.", "That near the conduction-band bottom, and at so high a charge, (−1/−2) may not lie in the gap at all, given the error of the correction for the cell's size.", "The charge 0 is stable by only 0.04 eV, which is within this method's error, so it may not be stable at all. In the study in r²SCAN, the last electron at a charge of −1 and −2 is bound hardly more deeply, if at all, than one that traps itself in the perfect crystal, which gains perhaps 0.68 eV with its self-interaction avoided. So it may belong or pass to the host, and those charges may not be stable. HSE06 often makes so wide a gap too narrow, by a few tenths of an eV or, in the widest, by over 2 eV, so levels may lie further from one edge or both than is given, and one just inside the true gap may be missed."], "on_the_method": {"known_error": "Twenty donors' levels were 0.13 eV from measured ones on average, but the eight deeper than 0.1 eV were 0.3 off and the worst 1.2."}}, "run_times": {"this_property": ["Our DFT code, r²SCAN single point (9 atoms, 64 k-points): 6 s on 4 vCPUs (Intel Xeon).", "Our DFT code, HSE06 single point with band energies (9 atoms, 48 k-points, bands at 5 k-points): 29 s on 16 vCPUs (AMD EPYC).", "Our DFT code, r²SCAN single point with band energies (9 atoms, 135 k-points, bands at 4 k-points): 9 s on 4 vCPUs (Intel Xeon).", "Our DFT code, r²SCAN DFPT Γ-point phonons, permittivity and Born charges with their ground state (9 atoms, 64 k-points, further k-points of its own for the field's response): 17 s on 16 vCPUs (AMD EPYC).", "pydefect, finite-size charge corrections, 27 runs: 2 to 4 s each on 4 vCPUs, summing to 59 s.", "Its runs, timed or not, include those on the perfect crystal, and the semilocal search for the defect's structures."]}}